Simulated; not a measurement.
{"formula": "SiSe2", "space_group": "P2_1/c", "property": "point defect", "of": {"defect": "Se vacancy", "site": ["Se", "4e", 0.1617, 0.0274, 0.2011]}, "method": {"name": "HSE06 supercell at one k-point, with the atoms held where r²SCAN+rVV10 left them after a search in PBEsol, and corrected for its size", "program": "VASP 6.6.1, with our DFT code for the band gap and the permittivities, and pydefect 0.10.1 for the correction", "known_error": "Seven anion vacancies' levels were 0.5 eV from measured ones on average."}, "notes": ["Charges from +2 to 0 were calculated, in a supercell of 96 atoms whose images lie 13.7 Å apart. There, at one mean-value k-point, away from Γ, VASP relaxed ten defect structures with PBEsol, and then, with r²SCAN+rVV10, the best at each charge that the defect held. A relaxation stops, often at its first step in the second functional, once it is predicted to gain under 4 meV more in the first or 8 meV in the second, and that gain is counted. One that runs out of steps may have up to 50 meV left. The size correction (after Kumagai and Oba) uses a static permittivity of 4.4 to 8.0 by axis. Of three sites it is on the one that is lowest at a charge of +2, by 0.14 and 0.74 eV in PBEsol. Its other charges were started only there, and on another site its levels may differ. Of the eight sites that Se has, only three were calculated.", "Only the nearest neighbours are listed, so longer bonds may be left out.", "The remaining notes are on the crystal's structure and ground state.", "A crystal with this formula and space group has been made, but this one began from another, predicted structure, and needn't have the same arrangement of atoms.", "The gap in r²SCAN+rVV10 is typically 20 to 30% too narrow, by our tests."], "caution": "Some of these results are doubtful; see the notes after them.", "values": {"host_band_gap_eV": 3.09, "stable_charges": [2, 0], "further_charges_may_be_stable": true, "transition_levels": [{"charges": "+2/0", "above_valence_band_eV": 0.23, "below_conduction_band_eV": 2.86}]}, "structure": {"cell": {"a": 6.877, "b": 16.45, "c": 11.982, "beta": 90.69}, "sites": [["Si", "4e", 0.1616, 0.1543, 0.2789], ["Si", "4e", 0.1658, 0.5034, 0.2927], ["Si", "4e", 0.3355, 0.1507, 0.7227], ["Si", "4e", 0.336, 0.693, 0.2247], ["Se", "4e", 0.0888, 0.6707, 0.0996], ["Se", "4e", 0.1617, 0.0274, 0.2011], ["Se", "4e", 0.161, 0.2467, 0.1384], ["Se", "4e", 0.2236, 0.1119, 0.8938], ["Se", "4e", 0.281, 0.0347, 0.6219], ["Se", "4e", 0.3324, 0.6092, 0.3757], ["Se", "4e", 0.3379, 0.676, 0.7879], ["Se", "4e", 0.4177, 0.171, 0.3986]], "relaxed_in": "r²SCAN+rVV10", "starting_structure": "a guess, made by putting other elements into another crystal's structure, and relaxing or resizing it with learned potentials"}, "ground_state": {"method": "r²SCAN+rVV10", "program": "our DFT code", "energy_above_hull_meV_per_atom": 0, "magnetic_order": "none"}, "notes_on_the_results": {"notes": ["VASP then ran HSE06 on three of the defect's structures and on the perfect cell, with the atoms held. Those are the states that were stable in r²SCAN or might become so, and the hybrid hasn't tested any other charge. The valence-band top is the perfect cell's highest level, moved by r²SCAN's step from its k-point to the true top, and the gap of 3.1 eV is HSE06's by our DFT code.", "As the Fermi level rises through the gap, the defect's charge seems to go from +2 to 0. (+2/0) lies 0.23 eV above the valence-band top and 2.86 eV below the conduction-band bottom. It takes more than one electron at once (negative U), and there the charge +1 lies 0.91 eV higher. No negative state was found to be stable in the gap.", "Counting from the valence-band top, the study from r²SCAN+rVV10's energies, in the same gap, has (+2/0) at 0.24 eV.", "At a charge of +2, one Si atom nearby moves 1.6 Å away from the site, and then has 4 Se at 2.24 to 2.47 Å, while one other Si atom moves 0.8 Å away from the site. At a charge of 0, its 2 nearest Si (at first 2.29 Å away) move about 0.2 Å inwards.", "No run was made at a negative charge, since the search stops where PBEsol shows no level of the defect's own for more electrons, so such a state isn't ruled out. That near the valence-band top, and at so high a charge, (+2/0) may not lie in the gap at all, given the error of the correction for the cell's size.", "The study in r²SCAN has these doubts, which the hybrid hasn't tested. A separate search, for the crystal's doping limits, found this defect lower, with a formation energy at the valence-band top of 3.89 eV at a charge of −1 and 6.80 eV at −2, though perhaps on another site. So a stable charge or a level may be missing or wrong here.", "HSE06 often makes so wide a gap too narrow, by a few tenths of an eV or, in the widest, by over 2 eV, so levels may lie further from one edge or both than is given, and one just inside the true gap may be missed."]}, "run_times": {"this_property": ["Our DFT code, r²SCAN single point, 2 runs (48 atoms): 16 s (8 k-points) and 29 s (36 k-points) on 16 vCPUs (AMD EPYC).", "Our DFT code, r²SCAN single point with band energies, 3 runs (48 atoms): from 18 s (20 k-points, bands at 4 k-points) to 36 s (8 k-points, bands at 28 k-points) on 16 vCPUs (AMD EPYC), summing to 75 s.", "Our DFT code, HSE06 single point with band energies (48 atoms, 4 k-points, bands at 1 k-point): 6.7 min on 32 vCPUs (Intel Xeon).", "Our DFT code, r²SCAN DFPT Γ-point phonons, permittivity and Born charges with their ground state (48 atoms, 12 k-points, 24-point k-mesh for the density and further k-points of its own for the field's response): 7.5 min on 16 vCPUs (AMD EPYC).", "pydefect, finite-size charge corrections, 10 runs: 2 to 3 s each on 4 vCPUs, summing to 26 s.", "Its runs, timed or not, include those on the perfect crystal, and the semilocal search for the defect's structures."]}}